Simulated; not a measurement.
{"material": "amorphous B₇₀Na₃₀ oxide", "nominal_atomic_percent": {"B": 31.82, "Na": 13.64, "O": 54.55}, "how_its_cells_were_made": "The learned potential PET-MAD-S 1.6 cooled 6 melts of about 100 atoms (starting temperature 2400 to 2700 K) at 66 to 75 K/ps, with its pressure corrected to DFT's, to 45% of their starting temperature, and then to 300 K in a few ps. VASP, in r²SCAN+rVV10 without spin, then relaxed each glass's atoms and volume at 0 K. Springs kept the hot anions from pairing. So fast a quench leaves more disorder than a real glass has, and the composition may really crystallise or unmix.", "caution": "Some of these results are doubtful; see the notes after them.", "cell": "Number 6 of 6. One cell's values scatter about the glass's.", "atoms_in_the_cell": {"B": 32, "Na": 14, "O": 55}, "structure": {"method": "A learned potential's quench, last relaxed in r²SCAN+rVV10 by our DFT code.", "cubic_cell_side_angstrom": 10.387, "positions_angstrom": {"B": [[1.0, 9.88, 2.2], [2.65, 3.82, 4.64], [8.06, 3.13, 4.38], [7.29, 7.7, 7.17], [8.74, 8.52, 8.86], [6.74, 5.43, 0.38], [9.89, 8.37, 3.82], [7.25, 2.92, 6.1], [10.11, 8.54, 0.52], [6.42, 7.93, 2.72], [0.15, 3.69, 4.73], [7.01, 0.89, 1.59], [0.74, 1.01, 6.99], [7.48, 8.28, 4.68], [4.52, 0.58, 9.32], [2.82, 2.42, 6.7], [2.3, 6.64, 1.2], [4.78, 6.78, 1.45], [0.58, 4.99, 0.77], [4.45, 9.78, 5.78], [2.36, 3.52, 1.7], [8.17, 7.15, 1.41], [0.5, 6.41, 2.78], [6.58, 9.67, 8.55], [6.2, 1.68, 7.96], [1.99, 1.15, 2.21], [0.86, 4.55, 6.94], [6.51, 3.85, 2.48], [4.18, 4.84, 2.91], [7.53, 5.47, 8.52], [3.17, 4.8, 7.28], [9.87, 4.78, 8.94]], "Na": [[1.77, 2.27, 9.35], [9.15, 3.3, 1.65], [5.63, 5.58, 5.87], [4.9, 7.32, 8.93], [9.41, 0.87, 3.73], [8.7, 0.07, 6.52], [1.64, 9.67, 9.14], [8.92, 5.91, 5.82], [3.21, 7.13, 4.29], [8.85, 0.9, 9.61], [4.19, 9.67, 1.16], [4.78, 4.07, 9.33], [2.09, 10.37, 4.88], [5.14, 1.71, 3.82]], "O": [[2.99, 2.67, 5.35], [7.1, 4.48, 1.44], [6.37, 8.74, 7.47], [1.75, 6.91, 2.49], [1.23, 3.64, 0.95], [6.52, 2.83, 7.23], [5.04, 0.51, 5.76], [9.47, 3.28, 4.02], [5.22, 3.84, 2.89], [7.27, 7.41, 5.7], [7.52, 7.07, 2.63], [7.47, 4.1, 5.39], [10.35, 5.4, 2.07], [5.33, 9.83, 9.29], [0.64, 0.98, 2.03], [4.12, 5.6, 7.63], [7.05, 0.63, 8.01], [2.01, 5.14, 6.52], [3.64, 8.81, 5.69], [0.65, 4.39, 8.28], [5.39, 5.94, 0.44], [6.42, 8.67, 3.88], [5.53, 8.05, 1.73], [0.27, 0.89, 5.75], [8.25, 1.04, 1.35], [3.47, 7.23, 0.86], [7.33, 2.97, 3.19], [0.83, 9.21, 0.94], [0.37, 9.32, 3.37], [1.36, 3.85, 4.13], [10.17, 7.01, 3.85], [3.15, 4.58, 1.91], [9.84, 4.74, 10.27], [2.76, 2.26, 2.18], [3.15, 3.41, 7.61], [3.57, 4.74, 4.3], [9.25, 8.03, 1.44], [8.84, 5.19, 8.13], [9.94, 8.42, 9.55], [2.44, 10.26, 2.52], [8.67, 8.03, 7.59], [7.72, 9.24, 9.41], [3.32, 0.59, 9.85], [5.8, 0.77, 1.85], [4.64, 6.18, 2.77], [6.93, 4.72, 9.48], [6.86, 6.42, 7.81], [0.13, 0.82, 8.17], [10.33, 4.09, 6.05], [7.76, 6.52, 0.32], [1.5, 6.0, 0.3], [7.83, 1.95, 5.33], [2.2, 1.3, 7.14], [5.08, 1.76, 8.74], [8.75, 8.85, 4.46]]}}, "density": {"method": "The volume that VASP's r²SCAN+rVV10 gave after the learned potential's quench.", "known_error": "It was 4% from the measured density (root mean square) in 45 oxide glasses and dense films.", "g_per_cm3": 2.29}, "thermal_conductivity": {"method": "Calculated by the harmonic theory of Allen and Feldman, in r²SCAN+rVV10 without spin, by our plane-wave PAW DFT code. That relaxed the cell's atoms again at its volume, to 0.003 eV/Å, and found its force constants by perturbation theory, at 500 eV and Γ. They were interpolated to 4×4×4 wavevectors, with the long-ranged forces of the Born charges. A mode's diffusivity sums its couplings to the others by the heat flux, and we gave that sum's delta function a Gaussian's standard deviation of 1.7 meV, which is four spacings of the lower half of the modes. The modes have Bose–Einstein statistics, and the structure is frozen at every temperature. Anharmonicity, the long free paths of sound waves, any electrons' heat and a film's interfaces are left out.", "known_error": "It usually reads low, and it failed its check on films. For about 55 bulk oxide glasses at room temperature, it gave a median 0.8 of the measured value, and 0.65 to 1.1 for eight in ten. About a quarter of those were measured as diffusivities, which we multiplied by our own heat capacities. For 19 oxide and nitride films the median was 0.8 too, but that range was 0.5 to 1.6, and it predicted the changes between one laboratory's films no better than assuming none. In–Zn and In–Ga–Zn oxides read 0.45 to 0.75, and no oxide of Hf or Zr could be checked. Other temperatures are nearly unchecked, and the cold values can be much lower still, as Si₃N₄'s was at 100 K.", "at_300_k_w_per_m_k": 0.704, "along_x_y_and_z_at_300_k_w_per_m_k": [0.81, 0.596, 0.705], "by_temperature_w_per_m_k": {"100 K": 0.363, "150 K": 0.482, "200 K": 0.572, "250 K": 0.644, "300 K": 0.704, "400 K": 0.794, "500 K": 0.857, "600 K": 0.902}}, "dielectric_response": {"method": "Perturbation theory in r²SCAN+rVV10 by our DFT code, on a shifted 2×2×2 mesh, with the ions' part from the harmonic modes at Γ. One soft mode can dominate that part in a cell.", "known_error": "These weren't themselves checked against measurements. In 356 oxide cells both constants were a median 2% above those of a method in VASP, whose static constant erred by about 25% against measured oxides. That one was 1.6 to 1.8 times too high for five of nine films with much La or Zr, and only 0.4 to 0.6 of the four highest measured constants, those of Nb₂O₅, SrTa₂O₆, LaLuO₃ and a bismuth borate.", "electronic_dielectric_constant": 2.31, "static_dielectric_constant": 5.64, "mean_born_charges_e": {"B": 2.14, "Na": 1.09, "O": -1.52}}, "notes_on_the_results": {"caution": ["In this cell, as last relaxed in r²SCAN+rVV10 by our DFT code, boron has only two neighbours within 2 Å at 2 of 32 sites. The learned potential's fast quench often leaves such atoms, which a real glass needn't have. In r²SCAN+rVV10, cells with them typically have a harmonic mode at 1,800 to 2,100 cm⁻¹, which cells without them lack."]}, "run_times": ["r²SCAN+rVV10 relaxation, perturbation theory with a field and Allen–Feldman sums in our DFT code (101 atoms): 362 s on 16 vCPUs (AMD EPYC)."]}